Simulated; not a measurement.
{"formula": "GaN", "space_group": "P6_3mc", "property": "the optical frequencies, with the atoms that move in each", "method": {"name": "lattice dynamics at Γ, starting from the crystal as relaxed in vdW-DF2", "program": "VASP 6.6.1", "run_in": "vdW-DF2", "as_run": ["VASP calculated the vibrations at Γ from displacements in vdW-DF2, for the relaxed crystal."], "in_general": "The harmonic frequencies at the zone centre of the primitive cell are calculated in the ground state's own method and magnetic order, for a metal or an insulator. They leave out the longitudinal shift, anharmonicity and the rest of the zone, so they can't show that a crystal is stable. Against 15 or more crystals' measurements, r²SCAN's and HSE06's highest frequency was typically 2 or 3% off, more if soft. Our DFT code gives the force constants, or VASP the forces on displaced atoms, from which our own scripts take them. The scripts impose the crystal's symmetry and the acoustic sum rule, and find the modes."}, "notes": ["VASP calculated the vibrations at Γ from displacements in vdW-DF2, for the relaxed crystal."], "values": {"lowest_optical_vibration_at_Γ_in_cm⁻¹": 136, "highest_vibration_at_Γ_without_the_longitudinal_shift_in_cm⁻¹": 617}, "structure": {"cell": {"a": 3.279, "c": 5.359}, "sites": [["Ga", "2b", "1/3", "2/3", 0], ["N", "2b", "1/3", "2/3", 0.376]], "relaxed_in": "vdW-DF2", "starting_structure": "a calculated one from the Materials Project"}, "notes_on_the_results": {"notes": ["Optical vibrations at Γ in cm⁻¹, each with the element that has the largest share of its kinetic energy: 136 (×2, 89% Ga), 311 (100% Ga), 471 (83% N), 491 (×2, 83% N), 494 (×2, 89% N), 617 (100% N). In a polar crystal these are the transverse frequencies.", "Each element's frequency in cm⁻¹, if one of its atoms moved in every primitive cell, all in step, with the other atoms held, as a root mean square over sites and directions: Ga 223 and N 484. That leaves out the forces between an atom and its own copies, the nearest 3.3 Å away, so an atom that moved alone could be far faster. The root mean square of all the frequencies at Γ, with the three acoustic ones as zero, is 377 cm⁻¹."]}, "run_times": {"this_calculation": ["VASP, vdW-DF2 forces in one displaced cell for Γ phonons, 4 runs (4 atoms, 600 k-points): 44 to 56 s each on 16 vCPUs, summing to 3.4 min."]}}